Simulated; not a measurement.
{"formula": "Y2O2S", "space_group": "P6_3/mmc", "property": "refractive index and optical absorption", "method": {"name": "r²SCAN by independent particles, moved to HSE06's gap, without excitons, local fields, phonons or spin–orbit coupling", "program": "dft", "known_error": "In our tests on 54 crystals with direct gaps over 1.2 eV, it missed the refractive index measured below the gap by 3% on average, while Abbe numbers were about a quarter too high, and absorption near the edge was often only half the measured."}, "notes": ["The onsets share the error of HSE06's gap. In our tests on 150 semiconductors to which it gave 1 to 4 eV, HSE06 missed the measured gap by 0.3 eV on average, and was up to about 1 eV too narrow in ionic ones.", "The remaining notes are on the crystal's structure and ground state.", "The gap in r²SCAN is typically 20 to 30% too narrow, by our tests."], "structure": {"cell": {"a": 3.78, "c": 13.345}, "sites": [["Y", "4f", "1/3", "2/3", 0.1076], ["O", "4f", "1/3", "2/3", 0.5645], ["S", "2b", 0, 0, 0.25]], "relaxed_in": "r²SCAN", "starting_structure": "a calculated one from the Alexandria database"}, "values": {"refractive_index_at_long_wavelengths": 2.15, "electronic_permittivity": 4.63, "refractive_index_at_589_nm": 2.21, "refractive_index_at_589_nm_by_polarisation": {"across c": 2.2, "along c": 2.21}, "birefringence_at_long_wavelengths": 0.011, "birefringence_at_589_nm": 0.011, "abbe_number": 29, "onset_of_direct_absorption_at_1_per_μm_eV": 4.48, "onset_above_band_gap_eV": 0.5, "onset_of_direct_absorption_at_10_per_μm_eV": 5.39, "direct_absorption_at_589_nm_per_μm": 0, "efficiency_of_an_ideal_solar_cell_0.5_μm_thick_by_direct_absorption_percent": 0.0}, "measured": ["Measured on Y2O2S (P-3m1): refractive index 2.15.", "Measured on Y2O2S (P-3m1): refractive index 2.16."], "ground_state": {"method": "r²SCAN", "program": "dft", "energy_above_hull_meV_per_atom": 12, "magnetic_order": "none"}, "notes_on_the_results": {"notes": ["Every transition is moved up by 0.61 eV, which makes the least direct gap 4.12 eV, as in HSE06. The band gap in HSE06 is 3.98 eV, and without phonons nothing is absorbed between the two.", "The transition across r²SCAN's least direct gap, at Γ, is forbidden or nearly so: its Kane energy 2|p|²/m is under 0.01 eV. The first transition at that point whose mean Kane energy is 1 eV or more lies 0.43 eV higher.", "Direct absorption that is under 1 per μm, but can still matter in a thick piece, begins at the least direct gap of 4.12 eV.", "Some polarisation reaches 1 per μm at 4.44 eV, and at 4.65 eV all of them do, a spread of 0.21 eV. By axis, it is first reached at 4.44 eV across c and 4.65 eV along c.", "Up to 11 eV, the mean ε₂, smoothed by 0.1 eV, has a peak of 8.4 at 7.6 eV.", "The remaining notes are on the crystal's structure and ground state.", "The crystal lies 12 meV per atom above another structure of this formula, one from the Materials Project in space group P-3m1."]}, "run_times": {"this_property": ["HSE06 single point with band energies (10 atoms, 50 k-points, bands at 3 k-points): 10 s on 16 vCPUs (AMD EPYC).", "r²SCAN single point with independent-particle optics (10 atoms, 192 k-points, 95 bands, k·p interpolation between the k-points): 44 s on 4 vCPUs (AMD EPYC).", "r²SCAN single point with independent-particle optics (10 atoms, 192 k-points, 1 k-point for the optics, 40 empty bands): 8 s on 4 vCPUs (AMD EPYC).", "Together these used 6.1 vCPU-minutes."]}}